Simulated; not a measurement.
{"formula": "TiNbPd", "space_group": "P4/nmm", "property": "orbital make-up of the electronic states", "method": {"name": "r²SCAN, with Löwdin's projections of the states", "program": "our DFT code", "known_error": "In our tests on 61 crystals, our DFT code and VASP agreed within 0.05 eV on a centre and 1 point on a share nine times in ten, but another choice of orbitals often changes a share by 10 to 60% of itself, and typically moves a centre by 0.1 eV, or by 0.3 for an early metal's d and 0.7 for a metal's p."}, "notes": ["Our DFT code projects the states on free atoms' orbitals, made orthogonal by Löwdin's method, and our own script averages over energy, so counts and shares are approximate.", "A shell's centre is the mean energy of the middle 80% of its filled states, over all its element's atoms, and its marks are the means around their 10% and 90% points. Its count includes its share of the bonds, so a formally empty shell has one too.", "Energies are from the Fermi level, and states are counted down to −12 eV, or −17 for Ti 3d and Nb 4d. A shell may have gaps between its marks, so its centre is a mean and needn't be a level. Weight in a distant band can pull a mark far out, and the centre too.", "Densities of states are of both spins, and are converged to about 5%, except beside narrow peaks and in dips. Those at the Fermi level are averaged over about 0.1 eV, so beside a steep edge they take in its tail.", "The rest of the states lies in shells that aren't named, such as most elements' outer s, or in no orbital, as between the atoms. Most metals' empty p shells aren't projected on, so their neighbours' counts and shares take in part of that weight."], "structure": {"origin_choice": 2, "cell": {"a": 3.289, "c": 9.105}, "sites": [["Ti", "2c", 0.25, 0.25, 0.2317], ["Nb", "2c", 0.25, 0.25, 0.5801], ["Pd", "2c", 0.25, 0.25, 0.9104]], "relaxed_in": "r²SCAN", "starting_structure": "a calculated one from the Alexandria database"}, "values": {"filled_shells": {"Ti 3d": {"electrons_per_atom": 2.7, "centre_eV": -1.68, "lower_mark_eV": -4.1, "upper_mark_eV": -0.3}, "Nb 4d": {"electrons_per_atom": 4.4, "centre_eV": -1.72, "lower_mark_eV": -3.4, "upper_mark_eV": -0.4}, "Pd 4d": {"electrons_per_atom": 9.3, "centre_eV": -3.41, "lower_mark_eV": -4.7, "upper_mark_eV": -1.8}}, "states_at_the_fermi_level_per_eV_per_atom": 0.89, "mean_states_per_eV_per_atom_in_ranges_from_the_fermi_level": {"−1.5 to 0 eV": 1.06, "−0.3 to 0 eV": 0.85, "0 to 0.3 eV": 0.89, "0 to 1.5 eV": 0.82}, "shares_at_the_fermi_level_percent": {"Ti 3d": 46, "Nb 4d": 31, "Pd 4d": 7, "the rest": 16}, "states_at_the_fermi_level_per_eV_per_atom_of_its_element": {"Ti 3d": 1.22, "Nb 4d": 0.83, "Pd 4d": 0.19}}, "ground_state": {"method": "r²SCAN", "program": "our DFT code", "energy_above_hull_meV_per_atom": 16, "magnetic_order": "none"}, "notes_on_the_results": {"notes": ["Within 1.5 eV of the Fermi level the density of states, per eV and atom and averaged over about 0.1 eV, is highest (1.36) at −0.75 eV. Within 1.5 eV of the Fermi level it is lowest (0.61) at +0.85 eV."]}, "run_times": {"this_property": ["Our DFT code, r²SCAN single point with density of states (6 atoms, 484 k-points, 3,200-point k-mesh for the density of states): 32 s on 4 vCPUs (AMD EPYC)."]}}